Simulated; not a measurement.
{"formula": "V3W2Mo3", "space_group": "Immm", "property": "electric field gradients and quadrupole couplings", "method": {"name": "r²SCAN", "program": "dft", "known_error": "In our tests on 74 crystals, 83 quadrupole couplings of various elements lay typically 10% from the measured ones, and within 25% four times in five, though small ones can be far off."}, "notes": ["The gradients are for atoms at rest. Vzz is the tensor's principal value of largest size. A coupling is the size of eQVzz/h, for the isotope's tabulated quadrupole moment Q (Stone, IAEA, INDC(NDS)-0833, 2021). A site's number counts its element's sites in the structure's order.", "Spin–orbit coupling is left out, which can move the gradients at and beside W. In our tests it moved some heavy elements' by next to nothing, and Bi's in Bi₂Se₃ by over half.", "We haven't compared a gradient at W with measurement, so the known error doesn't cover it."], "caution": "Some of these results are doubtful; see the notes after them.", "structure": {"cell": {"a": 3.095, "b": 4.387, "c": 17.381}, "sites": [["V", "2a", 0, 0, 0], ["V", "4j", 0.5, 0, 0.3777], ["W", "4i", 0, 0, 0.2494], ["Mo", "2c", 0.5, 0.5, 0], ["Mo", "4j", 0.5, 0, 0.1232]], "relaxed_in": "r²SCAN", "starting_structure": "a calculated one from the Alexandria database"}, "values": {"sites": {"V1": {"Vzz_1e21_V_per_m2": -0.62, "asymmetry": 0.39, "Vzz_axis": "along b", "isotope": "51V", "quadrupole_coupling_size_MHz": 0.782, "highest_NQR_line_MHz": 0.165}, "V2": {"Vzz_1e21_V_per_m2": -0.17, "asymmetry": 0.0, "Vzz_axis": "along c", "isotope": "51V", "quadrupole_coupling_size_MHz": 0.219, "highest_NQR_line_MHz": 0.047}, "W": {"Vzz_1e21_V_per_m2": 4.58, "asymmetry": 0.44}, "Mo1": {"Vzz_1e21_V_per_m2": -1.34, "asymmetry": 0.04, "isotope": "95Mo", "quadrupole_coupling_size_MHz": 0.714, "highest_NQR_line_MHz": 0.214}, "Mo2": {"Vzz_1e21_V_per_m2": -1.35, "asymmetry": 0.76, "isotope": "95Mo", "quadrupole_coupling_size_MHz": 0.718, "highest_NQR_line_MHz": 0.198}}}, "ground_state": {"method": "r²SCAN", "program": "dft", "energy_above_hull_meV_per_atom": 7, "magnetic_order": "none"}, "notes_on_the_results": {"notes": ["At V2, a coarser mesh of k-points changes the gradient by 9%.", "By Löwdin's projections, V1's d orbitals hold 3.90 electrons, and dxy + dx²−y² − (dxz + dyz)/2 − dz² is −0.01, with z along the axis of Vzz; V2's d orbitals hold 3.90 electrons, and dxy + dx²−y² − (dxz + dyz)/2 − dz² is −0.01, with z along the axis of Vzz. These counts move charge from anions to cations, so they compare only between sites with like neighbours, and to about 0.03 electron. A positive imbalance makes Vzz more positive, but uneven p orbitals, which aren't counted, often outweigh it.", "At W, Mo1 and Mo2, a coarser mesh of k-points may change the gradient by up to a quarter, or by 0.04 × 10²¹ V/m² where it is small."]}, "run_times": {"this_property": ["r²SCAN single point with electric field gradients, 2 runs (8 atoms): 14 s (1,728 k-points) and 25 s (3,840 k-points) on 16 vCPUs (AMD EPYC).", "r²SCAN single point (8 atoms, 768 k-points): 36 s on 4 vCPUs (AMD EPYC).", "Together these used 13 vCPU-minutes."]}}